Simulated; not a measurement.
{"formula": "V6RuIr5", "space_group": "Cmmm", "property": "plasma frequency and Fermi velocity", "method": {"name": "r²SCAN", "program": "The DFT code and BoltzTraP2 26.3.1", "known_error": "In our tests on 28 metals, its plasma frequencies missed the measured ones by 13% in the median and were mostly too high, most of all in the magnets Fe and FeSn, at 1.7 and 2.6 times the measured."}, "notes": ["These are the figures of the magnetic order that is given, and can change much with that order.", "The remaining notes are on the crystal's structure and ground state.", "r²SCAN can give a metal moments that are too large, or that the real one lacks, and can choose the wrong order."], "caution": "Some of these results are doubtful; see the notes after them.", "values": {"plasma_frequency_eV": null, "rms_fermi_velocity_1e5_m_per_s": null, "resistivity_times_mean_free_path_1e-16_ohm_m2": null}, "structure": {"cell": {"a": 3.913, "b": 11.743, "c": 7.163}, "sites": [["V", "4k", 0, 0, 0.2464], ["V", "8n", 0, 0.3335, 0.2491], ["Ru", "2b", 0.5, 0, 0], ["Ir", "2c", 0.5, 0, 0.5], ["Ir", "4i", 0, 0.1671, 0], ["Ir", "4j", 0, 0.1665, 0.5]], "relaxed_in": "r²SCAN", "starting_structure": "a calculated one from the Alexandria database"}, "ground_state": {"method": "r²SCAN", "program": "dft", "energy_above_hull_meV_per_atom": 64, "magnetic_order": "antiferromagnetic", "kind_of_order_is_decided_in_this_method": false}, "notes_on_the_results": {"notes": ["The sums over the Fermi surface are at 300 K, without spin–orbit coupling. The plasma frequency is Drude's, unscreened. All electrons are taken to have one mean free path λ, which isn't calculated. Correlations that make electrons heavier are left out. The figures below failed a check, so they are only a guide, and aren't given as values.", "The plasma frequency is 4.91 eV along a, 4.29 along c and 4.24 along b, with a root mean square of 4.49. The root-mean-square velocity is 3.24 × 10⁵ m/s. On their own k-mesh, these sums have 1.01 states per eV and atom at the Fermi level.", "The resistivity times λ is 7.33 × 10⁻¹⁶ Ω m² along a, 10.7 along c and 11.2 along b, with a harmonic mean of 9.39.", "These figures aren't quite converged: between the two densest k-meshes that gave a result, the lowest, the middle and the highest plasma frequency differ by 0.12, 0.25 and 0.05 eV, and their root mean square by 3%.", "These figures fail our check of the slopes at some points, where the interpolated ones are about 7% too shallow.", "The remaining notes are on the crystal's structure and ground state.", "The magnetic order is undecided, since the lowest states are too close to rank with confidence."]}, "run_times": {"this_property": ["r²SCAN single point with band energies, 106 runs (24 atoms, 320 k-points, spin-polarised): from 2.5 min (bands at 243 k-points) to 8.4 min (bands at 252 k-points) on 16 vCPUs (Intel Xeon), summing to 7.3 h.", "BoltzTraP2, band interpolation and Boltzmann transport, 5 runs (24 atoms, 52 bands): from 7 s (50 irreducible k-points) to 33 s (1,938 irreducible k-points) on 4 vCPUs (AMD EPYC), summing to 72 s.", "BoltzTraP2, band interpolation and Boltzmann transport (24 atoms, 52 bands, 5,416 irreducible k-points): 2.0 min on 32 vCPUs (Intel Xeon).", "Together these used 117 vCPU-hours."]}}